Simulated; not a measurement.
{"property": "migration barrier of a dopant or an impurity", "host": "SiC", "host_structure": "4H", "guest": "Ti", "defect": "interstitial Ti", "charge": 2, "unpaired_electrons": 2, "choice_of_charge": "A rough first look in r²SCAN tried the charges +4, +3, +2, +1 and 0. This one was taken as the lowest of those over part of the gap. It needn't be the stable one at a given Fermi level.", "definition": "The highest point of the lowest path that was found on which the guest can travel without end in at least one direction, counted from the defect's lowest form (a form is a relaxed local minimum), at a fixed charge and spin. As for diffusion in equilibrium, the path needn't pass through that form, though a guest that starts there has to get out of it first. The guest may take a host atom's site while that atom stays beside it (within 3.3 Å for the lowest form, unless the path has a lower one, and about 4.7 Å on the way, or 0.3 Å more in the larger cell). It leaves out the energy to form the defect, and any trapping at others.", "method": "Plane-wave PAW DFT in our DFT code, on the host's r²SCAN lattice, with the supercell fixed and all atoms free. Forms were relaxed from many starts and joined by climbing-image elastic bands, in r²SCAN at 420 eV, in 96 sites with one mean-value k-point. The search then went on from its low forms and hops in 400 sites with one mean-value k-point. In all it took 266 relaxations and 279 bands in r²SCAN. r²SCAN's barrier is from single points on the deciding structures, at 520 eV with 2×2×2 k-points. HSE06's adds to each of those the change from r²SCAN to HSE06 in the 96-site cell, where both relaxed the forms and the bands. HSE06 had no search of its own. The number of unpaired electrons was held, and a path on which it changes could be lower. A charged cell has a uniform background, and no correction, which would nearly cancel in a barrier. There is no zero-point, thermal, spin–orbit or added dispersion term.", "known_errors": "Against measured barriers of interstitials, r²SCAN missed 13 in covalent semiconductors, mostly silicon, by 0.11 eV on average (at worst 0.75 too low); 5 of H, Li and He in TiO₂, SnO₂ and In₂O₃ by 0.42 eV on average (at worst 1.15 too low); and 10 loosely measured ones, most in nitrides, by 0.43 eV on average (at worst 1.15 too low). HSE06 did about as well. None was of a halogen or in HfO₂, ZrO₂ or Al₂O₃, and a measured barrier can include trapping or be along a harder direction. The search can miss a lower form or path. A second one, with other random starts and twice the effort, moved 3 of 97 barriers by over 0.1 eV. VASP, on the same structures, came within 0.02 eV of 18 r²SCAN barriers of closed-shell defects in hosts with a gap, on average, and 0.11 at worst.", "migration_barrier_eV": {"r2SCAN": 3.0, "HSE06": 3.03}, "r2SCAN_barrier_is_for_travel": "within the (0 0 1) plane", "directions": {"about": "These are r²SCAN's as relaxed, and those by extent count from form A. Directions and planes are in the conventional cell, and stand for their equivalents, which together may span more dimensions than one path does. All but the lowest had a lighter search, and so are upper bounds.", "r2SCAN_barriers_by_extent_of_travel_eV": {"within the (0 0 1) plane": 3.0, "in all three dimensions": 3.82}}, "path": {"about": "Structures and energies here are r²SCAN's as relaxed, before the final single points, and energies count from form A. A letter stands for all of a form's copies by symmetry, and a hop may be taken either way. Up to five of the lowest forms are listed, with those on the path. Other atoms than those named may lie well off their sites.", "forms": {"A": {"r2SCAN_energy_eV": 0.0, "is": "Ti between the sites. Nearest to the guest are 3 C at 2.09 to 2.10 Å, 3 Si at 2.23 Å, 3 C at 2.35 Å and at least 3 Si at 2.52 Å."}, "B": {"r2SCAN_energy_eV": 1.22, "is": "Ti between the sites. Nearest to the guest are 4 C at 1.92 to 2.04 Å and 4 Si at 2.37 to 2.40 Å."}, "C": {"r2SCAN_energy_eV": 2.04, "is": "Ti between the sites. Nearest to the guest are 6 C at 2.14 to 2.25 Å and 4 Si at 2.17 to 2.18 Å."}, "D": {"r2SCAN_energy_eV": 2.16, "is": "Ti between the sites. Nearest to the guest are 1 C at 1.99 Å, 4 C at 2.20 to 2.33 Å and 4 Si at 2.21 to 2.29 Å."}, "E": {"r2SCAN_energy_eV": 2.22, "is": "Ti 0.5 Å from a site of Si, with a displaced Si atom 2.3 Å from it. Nearest to the guest are 3 C at 2.00 to 2.17 Å, 1 Si at 2.32 Å and 1 C at 2.47 Å."}}, "hops": [{"hop": 1, "between": ["C", "B"], "largest_moves": "Ti by 1.9 Å", "r2SCAN_energies_along_it_eV": [2.03, 2.1, 2.17, 2.53, 3.0, 2.19, 1.55, 1.22], "is_the_highest": true, "its_moments_or_occupations_change_on_the_way": true}], "a_sequence_of_hops_that_repeats": [1, 1], "at_the_highest_saddle": "Nearest to the guest are 1 C at 1.86 Å, 1 C at 2.09 Å, 2 Si at 2.24 to 2.29 Å and 1 C at 2.32 Å.", "r2SCAN_top_of_the_lowest_path_found_that_passes_through_A_as_relaxed_eV": 3.29}, "other_spins_with_energies_over_this_lowest_form": [{"unpaired_electrons": 0, "is_a_closed_shell": true, "lowest_form_eV": {"r2SCAN_in_the_smaller_cell": 0.56}, "top_of_its_path_eV": {"r2SCAN_in_the_smaller_cell": 3.18}}], "r2SCAN_as_relaxed_by_sites_in_the_supercell_eV": {"96": 2.81, "400": 3.0, "96, for the larger cell's form and saddle": 2.81}, "structures": {"about": "The cells are the host's r²SCAN ones. The atoms are those within 4.5 Å of the guest, in Å from it, as r²SCAN relaxed them. The saddle needn't lie beside the lowest form.", "space_group": "P6_3mc (186)", "conventional_cell_ang": [[3.078, 0.0, 0.0], [-1.539, 2.665, 0.0], [0.0, 0.0, 10.077]], "supercell_ang": [[15.388, 0.0, 0.0], [-7.694, 13.326, 0.0], [0.0, 0.0, 20.153]], "lowest_form": ["Ti 0.00 0.00 0.00", "C 0.00 -1.82 1.03", "C -1.58 0.92 1.03", "C 1.58 0.91 1.03", "Si 0.00 -1.97 -1.03", "Si -1.71 0.99 -1.03", "Si 1.71 0.99 -1.03", "C -1.54 -0.89 -1.53", "C 1.55 -0.89 -1.53", "C 0.00 1.78 -1.53", "Si -1.62 -0.94 1.69", "Si 1.62 -0.94 1.69", "Si 0.00 1.88 1.69", "Si -3.10 -1.79 -0.90", "Si 3.10 -1.79 -0.90", "Si 0.00 3.58 -0.90", "C -3.10 -1.79 0.99", "C 3.11 -1.79 0.99", "C 0.00 3.59 0.99", "Si -1.54 -0.89 -3.45", "Si 1.54 -0.89 -3.45", "Si 0.00 1.78 -3.45", "Si 0.00 -3.59 1.64", "Si -3.11 1.80 1.64", "Si 3.12 1.80 1.64", "C -1.54 -0.89 3.54", "C 1.55 -0.89 3.53", "C 0.00 1.79 3.53", "C 0.00 -3.66 -1.58", "C -3.17 1.83 -1.58", "C 3.17 1.83 -1.58", "C 0.00 0.00 -4.05", "Si 0.00 0.00 4.15"], "highest_saddle": ["Ti 0.00 0.00 0.00", "C 1.02 -0.06 1.55", "C -0.73 0.94 -1.72", "Si 1.01 0.07 -1.99", "Si -0.66 -1.05 1.92", "C -2.09 -0.04 1.00", "Si -2.27 -0.04 -0.97", "C 0.90 -1.76 -1.52", "Si 1.00 1.77 1.78", "C -0.57 2.56 1.00", "Si -0.64 -2.68 -0.84", "Si -0.61 2.68 -0.91", "C -0.60 -2.73 1.07", "C 2.56 0.93 -1.61", "C -2.18 -1.81 -1.52", "Si -2.14 1.74 1.67", "Si 2.56 -0.95 1.78", "Si 2.48 -2.66 -0.84", "Si 2.47 2.66 -0.87", "Si -0.74 0.96 -3.55", "C 2.49 2.62 1.03", "C 2.48 -2.69 1.05", "C -0.62 -0.95 3.72", "C 0.94 3.53 -1.51", "C 0.95 0.00 -3.93", "Si 0.92 -1.92 -3.45", "Si 0.95 -3.60 1.69", "Si 4.02 -0.03 -0.86", "Si -3.67 -0.93 1.65", "C -3.74 0.89 -1.52", "C 4.02 -0.03 1.03", "C 0.95 1.79 3.64", "Si 0.98 -0.03 4.21", "C -2.15 3.55 -1.50", "Si -2.17 -1.81 -3.42", "C -2.13 1.73 3.56", "Si 2.65 0.97 -3.50"]}, "warnings_in_any_run_including_those_set_aside": {"cutoff_below_recommended": "The cutoff of 420 eV is below the recommended 500 eV.", "changed_orbitals": "An atom's p, d or f electrons moved to other orbitals or atoms between two SCF runs.", "changed_spin": "The magnetic moment of an atom or the cell changed by 0.1 Bohr magnetons between two SCF runs.", "neb_electronic_states": "The barrier may be based on energies from two different electronic states.", "neb_end_point": "The first end point has a residual force of 0.0704 eV/Å, so the barrier from this end point is underestimated.", "barrier_in_doubt": "Irregular forces or failed SCFs left it unclear whether the highest-energy image is a first-order saddle point."}, "run_times": ["a first look at one charge, with several r²SCAN relaxations side by side, in our DFT code (97 atoms): 317 s on 16 vCPUs (AMD EPYC).", "a stretch of the search, which is many r²SCAN relaxations and elastic bands, in our DFT code, 7 runs (97 atoms): 1,067 to 6,985 s each on 16 vCPUs (AMD EPYC, Intel Xeon).", "a stretch of the search, which is many r²SCAN relaxations and elastic bands, in our DFT code, 4 runs (97 to 401 atoms): 2,160 to 6,660 s each on 32 vCPUs (AMD EPYC).", "r²SCAN single point, in our DFT code, 6 runs (97 atoms): 9 to 17 s each on 16 vCPUs (AMD EPYC, Intel Xeon).", "r²SCAN single point, at the higher cutoff and on the finer mesh, in our DFT code, 2 runs (401 atoms): 757 to 790 s each on 16 vCPUs (AMD EPYC).", "relaxations in r²SCAN and then in HSE06, in our DFT code (97 atoms): 136 s on 16 vCPUs (AMD EPYC).", "elastic bands in r²SCAN and then in HSE06, with their ends' relaxations, in our DFT code (97 atoms): 2,168 s on 16 vCPUs (AMD EPYC).", "HSE06 single point, in our DFT code (97 atoms): 102 s on 16 vCPUs (AMD EPYC)."]}